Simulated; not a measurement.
{"formula": "CeRu3Si2", "space_group": "P6/mmm", "property": "plasma frequency and Fermi velocity", "method": {"name": "r²SCAN", "program": "The DFT code and BoltzTraP2 26.3.1", "known_error": "In our tests on 28 metals, its plasma frequencies missed the measured ones by 13% in the median and were mostly too high, most of all in the magnets Fe and FeSn, at 1.7 and 2.6 times the measured."}, "notes": ["BoltzTraP2 interpolated the bands from 420 irreducible k-points. The sums over the Fermi surface are at 300 K, without spin–orbit coupling. The plasma frequency is Drude's, unscreened. All electrons are taken to have one mean free path λ, which isn't calculated. Correlations that make electrons heavier are left out.", "These are the figures of the magnetic order that is given, and can change much with that order.", "Where Ce's 4f states lie at the Fermi level, their correlation can make the real velocity and plasma frequency far lower.", "The remaining notes are on the crystal's structure and ground state.", "r²SCAN leaves the 4f electron of trivalent Ce at the Fermi level, which can make an insulator a metal. A partly filled 4f shell has several states in r²SCAN, and a calculation can end in one that is up to 0.1 eV per atom above the lowest.", "r²SCAN can give a metal moments that are too large, or that the real one lacks, and can choose the wrong order."], "caution": "The crystal's structure or ground state is in some doubt; see the notes after the results.", "structure": {"cell": {"a": 5.696, "c": 3.469}, "sites": [["Ce", "1a", 0, 0, 0], ["Ru", "3g", 0.5, 0, 0.5], ["Si", "2c", "1/3", "2/3", 0]], "relaxed_in": "r²SCAN", "starting_structure": "a calculated one from the Materials Project"}, "values": {"plasma_frequency_eV": 3.4, "rms_fermi_velocity_1e5_m_per_s": 2.75, "resistivity_times_mean_free_path_1e-16_ohm_m2": 16.0, "lowest_plasma_frequency_eV": 1.84, "highest_plasma_frequency_eV": 5.29, "resistivity_times_mean_free_path_along_best_axis_1e-16_ohm_m2": 7.64, "resistivity_times_mean_free_path_along_worst_axis_1e-16_ohm_m2": 35.1, "spin_polarisation_of_current_percent": -52}, "ground_state": {"method": "r²SCAN", "program": "dft", "energy_above_hull_meV_per_atom": 93, "magnetic_order": "ferromagnetic", "kind_of_order_is_decided_in_this_method": false}, "notes_on_the_results": {"notes": ["The plasma frequency is 1.84 eV in the ab plane and 5.29 along c, with a root mean square of 3.40.", "The resistivity times λ is 35.1 × 10⁻¹⁶ Ω m² in the ab plane and 7.64 along c, with a harmonic mean of 16.0.", "The mean plasma frequency is 1.67 eV for the majority spin and 2.96 eV for the minority spin, which add in squares. In these sums the two spins have 0.63 and 0.32 states per eV and atom, with root-mean-square velocities of 1.67 and 4.10 × 10⁵ m/s. With one relaxation time, the current's spin polarisation is 52%, in favour of the minority spin.", "The remaining notes are on the crystal's structure and ground state.", "The magnetic order is undecided, since the lowest states are too close to rank with confidence."]}, "run_times": {"this_property": ["r²SCAN single point with band energies, 5 runs (6 atoms, 1,600 k-points, spin-polarised): from 38 s (bands at 70 k-points) to 56 s (bands at 320 k-points) on 16 vCPUs (AMD EPYC), summing to 3.9 min.", "BoltzTraP2, band interpolation and Boltzmann transport, 3 runs (6 atoms, 15 bands): from 9 s (70 irreducible k-points) to 11 s (420 irreducible k-points) on 4 vCPUs (AMD EPYC), summing to 30 s.", "Together these used 65 vCPU-minutes."]}}